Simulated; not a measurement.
{"series": "W (in place of Mo) paired with another guest in Mo", "what_changes": "the other guest", "about": "These values are gathered from the members' own records, and the series may have further members that aren't given here. A pair of members is compared in the methods that have both. The methods disagree on it if two put it in opposite orders, each by more than any stated margin, and it's otherwise too close to tell if one is within that margin. Signs are counted likewise. A percentage is null where the mean size is within the margin. Agreement between methods doesn't show that they're right.", "quantities": [{"quantity": "the greatest binding energy among the forms calculated, positive where the two attract, in eV", "methods_and_checks": ["Plane-wave PAW DFT in VASP 6.6.1, at 0 K and with no zero-point energy, in one periodic supercell of the ideal crystal. The learned potential PET-MAD proposed starts, and r²SCAN relaxed them. PBEsol and RPBE are single points on those structures, scaled to each one's own volume, and might themselves prefer others. All three share r²SCAN's corrections for a denser k-mesh and for elastic images. Against five measured pairs of substitutional metals in Cu and Ag, r²SCAN's mean error is 0.03 eV (29%), and it missed our mark on their differences, so close members may be out of order. It binds six measured pairs with interstitial guests in Nb and Ta 8 to 80% too weakly, which met our mark for two interstitials, and missed it for an interstitial with a substitutional guest. Compounds haven't been checked. In three tests in Al and Cu, a larger cell moved r²SCAN's values by 0.001 to 0.08 eV (2 to 60%)."], "members": [{"member": "C (between the sites)", "note": "r²SCAN's are 4.84 Å apart.", "r²SCAN": 0.016, "PBEsol": 0.01, "RPBE": 0.013}, {"member": "F (off-centre in a vacancy of Mo)", "note": "r²SCAN's are 4.17 Å apart. Its own record lists doubts.", "r²SCAN": 0.008, "PBEsol": 0.008, "RPBE": 0.007}, {"member": "H (between the sites)", "note": "r²SCAN's are 4.80 Å apart.", "r²SCAN": 0.003, "PBEsol": 0.001, "RPBE": 0.003}, {"member": "N (between the sites)", "note": "r²SCAN's are 4.85 Å apart.", "r²SCAN": 0.015, "PBEsol": 0.009, "RPBE": 0.013}, {"member": "O (between the sites)", "note": "r²SCAN's are 4.85 Å apart.", "r²SCAN": 0.01, "PBEsol": 0.005, "RPBE": 0.008}], "agreement": {"margin": 0.02, "all methods": {"on_each_member's_sign": {"agree": 0, "disagree": 0, "too_close_to_tell": 5}, "on_each_pair's_order": {"agree": 0, "disagree": 0, "too_close_to_tell": 10}}, "PBEsol against r²SCAN": {"on_each_member's_sign": {"agree": 0, "disagree": 0, "too_close_to_tell": 5}, "on_each_pair's_order": {"agree": 0, "disagree": 0, "too_close_to_tell": 10}, "mean_difference": -0.0038, "mean_absolute_difference_as_percent_of_the_mean_size": null, "mean_absolute_difference_in_changes_between_members_as_percent_of_their_mean_size": null}, "RPBE against r²SCAN": {"on_each_member's_sign": {"agree": 0, "disagree": 0, "too_close_to_tell": 5}, "on_each_pair's_order": {"agree": 0, "disagree": 0, "too_close_to_tell": 10}, "mean_difference": -0.0016, "mean_absolute_difference_as_percent_of_the_mean_size": null, "mean_absolute_difference_in_changes_between_members_as_percent_of_their_mean_size": null}}}, {"quantity": "the binding energy of the closest form calculated (r²SCAN's lowest of any within 0.15 Å of the least distance), positive where the two attract, in eV", "methods_and_checks": ["Plane-wave PAW DFT in VASP 6.6.1, at 0 K and with no zero-point energy, in one periodic supercell of the ideal crystal. The learned potential PET-MAD proposed starts, and r²SCAN relaxed them. PBEsol and RPBE are single points on those structures, scaled to each one's own volume, and might themselves prefer others. All three share r²SCAN's corrections for a denser k-mesh and for elastic images. Against five measured pairs of substitutional metals in Cu and Ag, r²SCAN's mean error is 0.03 eV (29%), and it missed our mark on their differences, so close members may be out of order. It binds six measured pairs with interstitial guests in Nb and Ta 8 to 80% too weakly, which met our mark for two interstitials, and missed it for an interstitial with a substitutional guest. Compounds haven't been checked. In three tests in Al and Cu, a larger cell moved r²SCAN's values by 0.001 to 0.08 eV (2 to 60%)."], "members": [{"member": "C (between the sites)", "note": "r²SCAN's are 1.96 Å apart.", "r²SCAN": -0.067, "PBEsol": -0.096, "RPBE": -0.079}, {"member": "F (off-centre in a vacancy of Mo)", "note": "r²SCAN's are 2.35 Å apart. Its own record lists doubts.", "r²SCAN": -0.168, "PBEsol": -0.138, "RPBE": -0.146}, {"member": "H (between the sites)", "note": "r²SCAN's are 1.84 Å apart.", "r²SCAN": -0.07, "PBEsol": -0.07, "RPBE": -0.07}, {"member": "N (between the sites)", "note": "r²SCAN's are 1.94 Å apart.", "r²SCAN": -0.106, "PBEsol": -0.128, "RPBE": -0.109}, {"member": "O (between the sites)", "note": "r²SCAN's are 2.05 Å apart.", "r²SCAN": -0.139, "PBEsol": -0.114, "RPBE": -0.102}], "agreement": {"margin": 0.02, "all methods": {"on_each_member's_sign": {"agree": 5, "disagree": 0}, "on_each_pair's_order": {"agree": 6, "disagree": 0, "too_close_to_tell": 4}}, "PBEsol against r²SCAN": {"on_each_member's_sign": {"agree": 5, "disagree": 0}, "on_each_pair's_order": {"agree": 6, "disagree": 0, "too_close_to_tell": 4}, "mean_difference": 0.0008, "mean_absolute_difference_as_percent_of_the_mean_size": 19.3, "mean_absolute_difference_in_changes_between_members_as_percent_of_their_mean_size": 60.9}, "RPBE against r²SCAN": {"on_each_member's_sign": {"agree": 5, "disagree": 0}, "on_each_pair's_order": {"agree": 8, "disagree": 0, "too_close_to_tell": 2}, "mean_difference": 0.0088, "mean_absolute_difference_as_percent_of_the_mean_size": 13.5, "mean_absolute_difference_in_changes_between_members_as_percent_of_their_mean_size": 45.4}}}]}